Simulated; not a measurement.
{"formula": "Ca5As4", "space_group": "Cmce", "property": "lattice thermal conductivity", "of": {"temperature_K": 300}, "method": {"name": "the phonons' Boltzmann equation with three-phonon, four-phonon and isotope scattering, and wave-like tunnelling between branches, on forces from r²SCAN+rVV10", "program": "The DFT code, phono3py 4.13 and FourPhonon 1.3, with our own scripts for the force constants", "known_error": "In our test of r²SCAN near 300 K on 44 crystals that are bonded in three dimensions, it lay typically 13% above single crystals' measured values and 50% above polycrystals', and one in ten was off by a factor of 2."}, "notes": ["The conductivity is a mean over directions, for the perfect lattice as it is at 0 K, whether or not that survives to this temperature.", "The force constants were fitted to the forces in 78 randomly displaced supercells, with Born charges found by perturbation theory with r²SCAN.", "The strongest bonds set the cubic forces' share, which says little of a loosely held atom.", "The carriers' medians are weighted by the heat that each mode carries, and that of the free path needn't be the product of the other two. These medians follow whichever modes still carry the heat, so more scattering can raise them.", "Branches are counted from the lowest at each wavevector.", "The phonons' mesh has 490 wavevectors, and a listed mode's share of the heat is that of all its equivalent wavevectors together. The modes nearest Γ also stand for the longer waves that the mesh misses, so their shares, and those of the lowest frequencies, depend on the mesh.", "Tunnelling between branches is in the conductivity, and is left out of the shares of the heat and of the medians.", "An element's sites are numbered in the order in which the structure lists them.", "Wavevectors q are in the reciprocal axes of the conventional cell."], "caution": "The crystal's structure or ground state is in some doubt; see the notes after the results.", "structure": {"cell": {"a": 15.214, "b": 7.676, "c": 7.705}, "sites": [["Ca", "4a", 0, 0, 0], ["Ca", "16g", 0.1469, 0.1686, 0.3364], ["As", "8d", 0.1971, 0, 0], ["As", "8f", 0, 0.1155, 0.6155]], "relaxed_in": "r²SCAN+rVV10", "starting_structure": "a calculated one from the Open Quantum Materials Database"}, "values": {"conductivity_W_per_m_K": 1.9, "conductivity_by_axis_W_per_m_K": {"a": 1.9, "b": 1.7, "c": 2.1}, "isotopically_pure_conductivity_W_per_m_K": 1.9, "conductivity_in_100_nm_grains_W_per_m_K": 1.5, "conductivity_by_axis_within_one_100_nm_grain_W_per_m_K": {"a": 1.4, "b": 1.4, "c": 1.7}, "frequency_below_which_heat_is_carried_in_100_nm_grains_cm-1": {"50%": 59, "90%": 155}, "percent_of_heat_by_the_lowest_three_branches_in_100_nm_grains": 60, "lattice_thermal_diffusivity_mm2_per_s": 1.2, "isochoric_heat_capacity_MJ_per_m3_K": 1.58, "heat_carriers": {"median_free_path_nm": 18, "median_speed_km_per_s": 2.6, "median_lifetime_ps": 5.6, "percent_of_heat_capacity_that_carries_half_the_heat": 0.9}, "frequency_below_which_heat_is_carried_cm-1": {"50%": 48, "90%": 139}, "percent_of_heat_by_frequency_cm-1": {"0 to 20": 8, "20 to 40": 32, "40 to 60": 21, "60 to 80": 13, "80 to 100": 6, "100 to 120": 6, "120 to 140": 4, "140 to 160": 3, "160 to 180": 3, "over 180": 4}, "percent_of_heat_by_branch": {"1": 18, "2": 26, "3": 24, "4": 4, "5": 2, "6": 1, "7 to 54": 24}, "modes_that_carry_the_most_heat": [{"branch": 3, "at": "q = (1/5, 0, 0)", "equivalent_wavevectors": 2, "frequency_cm-1": 23, "speed_km_per_s": 5.2, "lifetime_ps": 44, "percent_of_heat": 3.6}, {"branch": 3, "at": "q = (0, 0, 1/7)", "equivalent_wavevectors": 2, "frequency_cm-1": 32, "speed_km_per_s": 5.1, "lifetime_ps": 21, "percent_of_heat": 2.6}, {"branch": 3, "at": "q = (1/5, 0, 1/7)", "equivalent_wavevectors": 4, "frequency_cm-1": 39, "speed_km_per_s": 5.0, "lifetime_ps": 14, "percent_of_heat": 2.6}, {"branch": 3, "at": "q = (0, 1/7, 0)", "equivalent_wavevectors": 2, "frequency_cm-1": 33, "speed_km_per_s": 5.2, "lifetime_ps": 20, "percent_of_heat": 2.6}, {"branch": 2, "at": "q = (1/5, 0, 1/7)", "equivalent_wavevectors": 4, "frequency_cm-1": 25, "speed_km_per_s": 3.2, "lifetime_ps": 28, "percent_of_heat": 2.2}, {"branch": 2, "at": "q = (1/5, 0, 0)", "equivalent_wavevectors": 2, "frequency_cm-1": 14, "speed_km_per_s": 3.2, "lifetime_ps": 68, "percent_of_heat": 2.1}, {"branch": 3, "at": "q = (1/5, 1/7, 1/7)", "equivalent_wavevectors": 8, "frequency_cm-1": 46, "speed_km_per_s": 4.3, "lifetime_ps": 7.7, "percent_of_heat": 2.0}, {"branch": 3, "at": "q = (0, 1/7, 1/7)", "equivalent_wavevectors": 4, "frequency_cm-1": 43, "speed_km_per_s": 4.6, "lifetime_ps": 11, "percent_of_heat": 1.9}], "heat_capacity_weighted_anharmonic_linewidth_percent_of_frequency": 2.2, "cubic_forces_at_classical_thermal_displacements_percent_of_harmonic": 19, "four_phonon_percent_of_heat_carrying_phonons_scattering": 5, "tunnelling_percent_of_conductivity": 15}, "ground_state": {"method": "r²SCAN+rVV10", "program": "dft", "energy_above_hull_meV_per_atom": 0, "magnetic_order": "none"}, "notes_on_the_results": {"notes": ["The conductivity would be 5% higher without four-phonon scattering, and unchanged in the relaxation-time approximation.", "Our own correction for the longest sound waves, which phono3py's mesh samples poorly, gives 11% of the conductivity.", "The grains' walls are taken to scatter every phonon. The conductivity in grains includes 0.28 W/(m K) of tunnelling, which was calculated again with the walls' scattering added to the modes' widths. The values by axis within one grain include tunnelling.", "Tunnelling isn't calculated again for the mean values without four-phonon scattering and with one isotope of each element, but is held at 0.28 W/(m K).", "By the fitted force constants, the lowest optical mode at Γ is 62 cm⁻¹, moving the atoms mostly along b, with 64% of its kinetic energy on As (34% on As1 and 31% on As2) and 36% on Ca (32% on Ca2); and the lowest mode of the waves that double the cell, at the zone-boundary point q = (1, 0, 0), is 23 cm⁻¹, with 51% of its kinetic energy on As (28% on As1 and 23% on As2) and 49% on Ca (44% on Ca2). Under 40 cm⁻¹ the fit can be off by tens of cm⁻¹, and can hide a weak instability. A mode can be low because its atoms are heavy, so these shares needn't show which atom is held most loosely.", "A separate calculation of its harmonic spectrum, by frozen waves, found no imaginary mode at its own wavevectors.", "The remaining notes are on the crystal's structure and ground state.", "In r²SCAN+rVV10, a gap as narrow as this crystal's is often half the real one, or less."]}, "run_times": {"this_property": ["Drawing of randomly displaced supercells: 2 s on 4 vCPUs (AMD EPYC).", "r²SCAN+rVV10 single point, 82 runs: from 12 s (54 atoms, 4 k-points) to 58 s (72 atoms, 4 k-points) on 16 vCPUs, summing to 36 min.", "r²SCAN DFPT permittivity and Born charges with their ground state (18 atoms, 48 k-points, further k-points of its own for the field's response): 4.7 min on 16 vCPUs (Intel Xeon).", "phono3py and FourPhonon, phonon Boltzmann transport with three-phonon scattering and randomly sampled four-phonon processes, after a fit of force constants to given forces (18 atoms, 490 three-phonon q-points): 6.9 min on 16 vCPUs (AMD EPYC).", "Together these used 13 vCPU-hours."]}}